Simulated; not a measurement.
{"formula": "Ba6TeSe2S3", "space_group": "C2/m", "property": "band gap under pressure", "method": {"name": "r²SCAN+rVV10, from cells of slightly less and more volume with the shape and atoms relaxed, at 0 K", "program": "dft", "known_error": "In our tests of r²SCAN on nine mostly stiff crystals without moments, the gap's dE/d ln V was on average 1.0 eV from the measured one and its dE/dP 7 meV per GPa, though a soft crystal's error per GPa can be many times that."}, "notes": ["The slopes leave out spin–orbit coupling, which can change them.", "The remaining notes are on the crystal's structure and ground state.", "The gap in r²SCAN+rVV10 is typically 20 to 30% too narrow, by our tests.", "With spin–orbit coupling a gap in r²SCAN+rVV10 is usually too narrow, so it needn't be nearer the real one than the gap without."], "structure": {"cell": {"a": 20.253, "b": 4.64, "c": 9.302, "beta": 103.38}, "sites": [["Ba", "4i", 0.1656, 0, 0.5872], ["Ba", "4i", 0.1725, 0, 0.0817], ["Ba", "4i", 0.4982, 0, 0.266], ["Te", "2a", 0, 0, 0], ["Se", "4i", 0.3328, 0, 0.6653], ["S", "2c", 0, 0, 0.5], ["S", "4i", 0.3337, 0, 0.1686]], "relaxed_in": "r²SCAN+rVV10", "starting_structure": "a calculated one from the Alexandria database"}, "values": {"gap_slope_with_pressure_meV_per_GPa": -53.8, "gap_slope_with_log_volume_eV": 2.23, "least_direct_gap_slope_with_log_volume_eV": 2.23, "hydrostatic_bulk_modulus_GPa": 41.4}, "ground_state": {"method": "r²SCAN+rVV10", "program": "dft", "energy_above_hull_meV_per_atom": 21, "band_gap_eV": 2.04, "band_gap_with_spin_orbit_eV": 1.9, "magnetic_order": "none"}, "notes_on_the_results": {"notes": ["With 2% less and more volume (steps of 0.02 in ln V), and the shape and atoms relaxed, the pressure changes by +0.87 and −0.79 GPa, which is a bulk modulus of 41.4 GPa. Each 1% of volume changes a by 0.34%, b by 0.33% and c by 0.33%, and the angles too.", "The r²SCAN+rVV10 gap changes by −47 meV when squeezed and by +42 meV when stretched, so dE/d ln V is 2.23 eV and dE/dP is −53.8 meV per GPa.", "The least direct gap changes by −47 meV when squeezed and by +42 meV when stretched, so its dE/d ln V is 2.23 eV and its dE/dP is −53.8 meV per GPa."]}, "run_times": {"this_property": ["r²SCAN+rVV10 relaxation in a fixed cell, 7 runs (12 atoms, 96 k-points): from 13 s (1 step) to 19 s (3 steps) on 16 vCPUs, summing to 1.9 min.", "r²SCAN+rVV10 single point with band energies, 3 runs (12 atoms, 24 k-points): from 9 s (bands at 33 k-points) to 10 s (bands at 26 k-points) on 16 vCPUs (AMD EPYC), summing to 28 s.", "Together these used 38 vCPU-minutes."]}}